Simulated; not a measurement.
{"formula": "ScCoPtSn", "space_group": "F-43m", "property": "band gap", "method": {"name": "HSE06, without phonons or spin–orbit coupling", "program": "dft", "known_error": "In our tests HSE06 closed several narrow gaps, of up to 0.3 eV, and an optical one of 0.75 eV. A zero can also be false where the real crystal has a lower symmetry."}, "notes": ["The remaining notes are on the crystal's structure and ground state.", "r²SCAN puts the magnetic metals Cr, Fe and Co too low in energy beside many of their compounds, so one that has been made can seem unstable, most of all where that element is among its competing phases.", "r²SCAN can give a metal moments that are too large, or that the real one lacks, and can choose the wrong order."], "structure": {"cell": {"a": 6.434}, "sites": [["Sc", "4a", 0, 0, 0], ["Co", "4c", 0.25, 0.25, 0.25], ["Pt", "4d", 0.75, 0.75, 0.75], ["Sn", "4b", 0.5, 0.5, 0.5]], "relaxed_in": "r²SCAN", "starting_structure": "a calculated one from the Open Quantum Materials Database"}, "values": {"band_gap_eV": 0.0}, "ground_state": {"method": "r²SCAN", "program": "dft", "energy_above_hull_meV_per_atom": 127, "band_gap_eV": 0.0, "band_gap_with_spin_orbit_eV": 0.0, "magnetic_order": "ferromagnetic"}, "notes_on_the_results": {"notes": ["It isn't counted as a half-metal in HSE06: the minority spin has a gap of 0.27 eV, but the Fermi level lies at or beyond its upper edge."]}, "run_times": {"this_property": ["HSE06 single point with band energies (4 atoms, 6×6×6 k-mesh, bands at 2 k-points, spin-polarised): 20 s on 16 vCPUs (AMD EPYC).", "HSE06 single point (4 atoms, 6×6×6 k-mesh, spin-polarised): 9 s on 16 vCPUs (Intel Xeon).", "Together these used 7.7 vCPU-minutes."]}}